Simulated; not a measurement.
{"material": "amorphous Zr₆₅Cu₃₅", "nominal_atomic_percent": {"Cu": 35.0, "Zr": 65.0}, "how_its_cells_were_made": "The learned potential PET-MAD-S 1.6 cooled 6 melts of about 99 atoms (starting temperature 1800 to 2100 K) at 14 to 16 K/ps, with its pressure corrected to DFT's, to 45% of their starting temperature, and then to 300 K in a few ps. VASP, in r²SCAN at one k-point, without spin, then relaxed each glass's atoms and volume at 0 K. So fast a quench leaves more disorder than a real glass has, and the composition may really crystallise or unmix.", "cell": "Number 3 of 5. One cell's values scatter about the glass's.", "atoms_in_the_cell": {"Cu": 36, "Zr": 66}, "structure": {"method": "A learned potential's quench, relaxed in r²SCAN by VASP.", "cubic_cell_side_angstrom": 12.498, "positions_angstrom": {"Cu": [[8.53, 3.99, 4.31], [11.09, 3.7, 3.56], [9.02, 0.6, 5.58], [9.65, 9.64, 1.59], [11.26, 0.87, 4.0], [2.73, 6.55, 6.6], [3.13, 8.71, 12.1], [9.36, 8.2, 3.75], [6.99, 5.14, 0.49], [12.42, 10.91, 4.49], [0.33, 10.03, 7.24], [2.91, 11.1, 11.67], [6.02, 1.29, 1.56], [2.08, 5.99, 4.34], [11.66, 7.55, 10.5], [3.78, 10.69, 9.33], [9.46, 11.89, 7.71], [8.09, 10.69, 5.93], [10.89, 0.41, 9.5], [1.81, 11.58, 6.04], [5.18, 6.25, 2.05], [7.19, 0.07, 7.22], [0.22, 11.15, 11.75], [3.19, 4.78, 0.72], [3.41, 4.78, 10.69], [4.28, 2.78, 7.12], [11.59, 9.0, 3.1], [5.94, 11.63, 9.07], [5.13, 6.98, 7.14], [10.06, 7.2, 1.6], [12.42, 5.09, 10.19], [3.82, 4.64, 3.14], [3.6, 2.36, 1.67], [2.55, 3.84, 5.35], [0.35, 2.49, 4.88], [12.5, 1.12, 11.11]], "Zr": [[3.79, 10.57, 4.39], [9.53, 11.2, 3.74], [11.82, 11.52, 1.93], [6.92, 7.23, 9.54], [1.18, 8.51, 4.76], [5.07, 0.08, 11.39], [0.4, 7.35, 8.05], [10.24, 12.44, 12.28], [11.66, 2.16, 1.36], [1.71, 6.67, 11.34], [5.02, 6.63, 11.91], [9.55, 6.28, 11.52], [11.69, 12.49, 6.59], [10.55, 9.28, 6.1], [1.84, 0.72, 0.39], [1.92, 1.59, 6.78], [2.17, 7.02, 1.9], [1.44, 9.4, 10.09], [5.03, 3.15, 12.01], [6.78, 2.39, 5.82], [1.28, 12.08, 9.08], [12.42, 2.5, 8.65], [4.43, 7.63, 4.41], [5.21, 4.74, 8.76], [4.83, 9.07, 1.64], [3.16, 1.85, 9.68], [7.57, 7.75, 6.26], [1.46, 3.67, 2.69], [11.11, 10.3, 9.35], [7.81, 4.77, 7.08], [1.34, 3.42, 11.77], [10.33, 2.89, 5.95], [0.21, 4.92, 6.14], [5.86, 9.67, 11.18], [6.23, 1.92, 9.32], [10.43, 4.74, 8.61], [8.2, 12.16, 10.4], [2.22, 4.58, 8.31], [12.12, 5.38, 0.57], [4.17, 1.91, 4.28], [4.27, 12.02, 1.81], [6.85, 9.52, 3.77], [8.85, 1.58, 2.77], [11.92, 6.22, 3.36], [7.45, 11.33, 1.06], [7.66, 4.43, 10.41], [10.46, 3.07, 11.18], [8.08, 9.84, 8.56], [7.43, 6.3, 3.64], [9.3, 4.53, 1.7], [10.06, 6.14, 5.59], [6.28, 3.6, 2.64], [2.84, 9.32, 7.06], [9.12, 9.4, 11.41], [5.0, 4.85, 5.48], [12.08, 8.65, 0.35], [3.75, 7.59, 9.28], [4.48, 0.0, 6.99], [9.78, 7.5, 8.42], [1.9, 10.23, 1.76], [6.51, 12.39, 4.15], [1.62, 0.38, 3.52], [9.03, 2.04, 8.46], [5.58, 9.75, 6.95], [7.49, 7.96, 0.97], [7.91, 2.11, 12.41]]}}, "density": {"method": "The volume that VASP's r²SCAN gave after the learned potential's quench.", "known_error": "Against 31 measured amorphous metals it was 3% high on average, and its root-mean-square error in a change was 9%.", "g_per_cm3": 7.07}, "resistivity": {"method": "Calculated by the Kubo–Greenwood formula, in r²SCAN without spin, by our plane-wave PAW DFT code, at 500 eV on a shifted 3×3×3 mesh. The formula's delta function is broadened to a half-width of 0.1 eV at 1/e of its height. The conductivity is averaged over the axes. The structure is VASP's relaxed one, with no thermal motion, so the temperature enters only by the Fermi function. Spin–orbit coupling, localisation beyond the cell, and a real sample's impurities, voids and surfaces are left out.", "known_error": "It narrowly missed our bar on 93 measured amorphous metals with under 40% of Mn, Fe and Co. It was about 10% low on average, and the root-mean-square error of the logarithm was 26% (32% among films), against 53% for one constant. By a split made afterwards, the 71 that are based on transition metals give 21% against 28%, with 83% of clearly different pairs in the right order, where our bar is 85%. All ten that measure over 300 µΩ cm came out at 0.4 to 0.7 of that. Only one of the 93 held nitrogen, and none was a boride or phosphide of an early transition metal.", "at_300_k_microohm_cm": 158.0, "at_other_broadenings_microohm_cm": {"0.05 eV": 161.0, "0.2 eV": 152.0, "0.4 eV": 146.0}, "notes_on_the_results": {"cautions": ["Among the checked alloys that were calculated at 100 to 200 µΩ cm, one constant did as well as this method (22%), so a small difference from another such alloy may not be real."]}}, "density_of_states": {"method": "Our sums over the same levels, in r²SCAN without spin, by our plane-wave PAW DFT code, each broadened by exp(−x²/s²) with s = 0.15 eV, and counting both spins.", "known_error": "It wasn't checked against measurements. A measured Sommerfeld coefficient is larger than the bare one, by the electrons' coupling to vibrations and spins.", "at_the_fermi_level_per_ev_and_atom": 0.93}, "run_times": ["r²SCAN ground state and Kubo–Greenwood sums in our DFT code (102 atoms): 412 s on 16 vCPUs (AMD EPYC)."]}